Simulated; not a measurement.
{"film": "amorphous WO₃", "guest": "Ru", "method": "Plane-wave PAW DFT in our DFT code, at Γ, in fixed periodic cells with one added atom of the guest. Many starts were proposed by a learned potential, and r²SCAN found every structure here, with a cutoff of 330 eV, coarse grids and a held total spin. Energies are single points at those structures, with a free spin and the program's search for lower electronic states, in r²SCAN, r²SCAN+rVV10 and PBEsol at 570 eV, and in HSE06 and DD-PBE0 at 510 eV. (The cutoffs are smooth, and the program's warnings quote their upper ends, 10% higher.) Another method may prefer another site, spin or path than r²SCAN's. DD-PBE0 is PBE0 with 1/ε∞ of exact exchange, here 0.29. A full shell with a wide gap was tested for a magnetic state only in r²SCAN. There is no spin–orbit coupling, and no thermal or zero-point term. A cell's highest filled and lowest empty Kohn–Sham levels are given where they lie at the guest, shifted for its images, which can put them outside the gap.", "cells": "The film is modelled by 6 periodic cells, with no surface, which were chosen from 7 for a low energy and a wide gap. First the learned potential PET-MAD-S 1.6 quenched them from the melt at a median rate of about 70 K/ps, with springs to keep hot anions from pairing. r²SCAN, in an earlier build of our DFT code, then aged each by keeping whichever of over 100 local disturbances lowered it, and r²SCAN+rVV10 relaxed it to zero stress. The cells that are wide enough to use are open ones, with large voids and many terminal O. This record uses 2 of them.", "check_against_measurements": "We found no measured energy of solution or charge level to check these against. Ten ions' bonds in silica, two silicate glasses and As₂Se₃ were a mean of 3.7% from those in X-ray absorption, and mostly too long, which missed our mark of 3%. The measured ions have compensating charges nearby, which these lack, and six are in a glass of another composition.", "known_errors": "Cells scatter by a median 0.14 eV, and in 10 trials another seed's first search moved the stablest energy by a mean of 0.15 eV (each about 6% of a typical one), and at worst by 0.65 eV. In cells four times as large, 9 energies at charge +1 moved by a mean of 0.02 eV (about 1%), 16 at +2 by 0.10 eV (2%), and 10 at higher charges by 0.25 eV (5%), and at worst by 0.53 eV. About a tenth of charged sites have a potential that is centred away from the guest, and can be further off. VASP's r²SCAN, at the same structures, differed from 21 energies of solution by a mean of 0.04 eV (1.5%). A search twice as hard found a site over 0.1 eV lower for 16 of 81 charges, and ended that much higher for 3. Real films have rarer and deeper sites, and other defects, than a few small cells do, and their density may differ.", "film_alone": {"atoms_in_a_cell": {"O": 81, "W": 27}, "density_g_per_cm3": 5.0, "gap_at_Γ_eV": {"r²SCAN": 2.71, "r²SCAN+rVV10": 2.71, "PBEsol": 2.35, "HSE06": 3.7, "DD-PBE0": 4.81}}, "definitions": "An energy of solution is that of moving one atom from its own crystal (hcp Ru, relaxed in each semilocal method on a dense mesh), or from the vacuum, to the lowest site found in a cell. Any electrons go to or from the middle of that method's gap. A real contact sets another Fermi level, and each eV higher adds the charge × 1 eV, so a negative energy needn't mean that the metal dissolves. A charge is the whole cell's, and needn't be the guest's oxidation state. Its images are corrected by Kumagai and Oba's scheme. Charges from −1 to +4 were tried. A learned potential relaxed over 100 starts in a cell, in its voids and its bonds, and at each charge r²SCAN relaxed the lowest few and some others. In cell 1 r²SCAN also started from low sites found there for Cu, Ir, Zn and Fe. In cell 2 r²SCAN also started from low sites found there for Ir, Zn and Ga. The guest replaces no atom, so a slow reaction with the film could end lower. A charge has values only if r²SCAN leaves no loose electron, hole or spin in the film in at least half of the cells, though the film's own bonds may take up or give a pair of electrons. A level under 0 or over the gap lies in a band. Two of the film's atoms count as bonded up to 0.33 Å over their covalent radii's sum, unless both are Si, Ge, B or P and they share two or more N, O or C neighbours. A bond is listed as broken or made only if their distance also changes by over 0.5 Å, and a metal's contacts with metals, Si or Ge aren't listed.", "stablest_charge_at_mid-gap": {"r²SCAN": "+4", "r²SCAN+rVV10": "+4", "PBEsol": "+4", "HSE06": "+4", "DD-PBE0": "+4"}, "its_mean_energy_of_solution_eV": {"from_its_crystal": {"r²SCAN": -2.72, "r²SCAN+rVV10": -2.44}, "from_the_free_atom": {"r²SCAN": -8.99, "r²SCAN+rVV10": -9.11, "PBEsol": -9.56, "HSE06": -9.36, "DD-PBE0": -9.47}}, "references'_moments_μB": {"the_free_atom": 4.0}, "mean_charge_levels_over_the_valence_edge_eV": {"r²SCAN": {"+2/0": 2.52}, "r²SCAN+rVV10": {"+4/+3": 1.63, "+2/0": 2.47}, "PBEsol": {"+4/+3": 1.45, "+3/+2": 1.63, "+2/0": 2.14}, "HSE06": {"+4/+3": 2.19, "+3/+2": 2.84, "+2/0": 3.44}, "DD-PBE0": {"+4/+3": 2.76, "+3/+2": 3.52, "+2/0": 4.11}}, "methods_agree_on": {"the_stablest_charge": true, "the_sign_from_its_crystal": true, "the_sign_from_the_free_atom": true}, "by_charge": {"0": {"mean_from_its_crystal_eV": {"r²SCAN": 0.54, "r²SCAN+rVV10": 0.73, "PBEsol": 0.85}, "mean_from_the_free_atom_eV": {"r²SCAN": -5.73, "r²SCAN+rVV10": -5.94, "PBEsol": -6.92, "HSE06": -4.85, "DD-PBE0": -4.58}, "r²SCAN_lowest_sites": {"cell 1": {"film's_bonds_changed": {"broken": {"W–O": 12}, "made": {"W–O": 10}}, "guest's_Bader_charge_e": 1.52, "cell's_moment_μB": 2.0, "guest's_Hirshfeld_moment_μB": 1.8}, "cell 2": {"from_its_crystal_eV": 0.36, "film's_bonds_changed": {"broken": {"W–O": 18}, "made": {"W–O": 19}}, "guest's_Bader_charge_e": 1.02, "cell's_moment_μB": 0, "highest_filled_level": {"over_the_film's_valence_edge_eV": 1.49, "share_on_the_guest": 0.58}}}}, "+2": {"mean_from_its_crystal_eV": {"r²SCAN": -1.79, "r²SCAN+rVV10": -1.5, "PBEsol": -1.08}, "mean_from_the_free_atom_eV": {"r²SCAN": -8.06, "r²SCAN+rVV10": -8.17, "PBEsol": -8.84, "HSE06": -8.03, "DD-PBE0": -8.0}, "r²SCAN_lowest_sites": {"cell 1": {"charge_correction_in_that_eV": 0.36, "film's_bonds_changed": {"broken": {"W–O": 11}, "made": {"W–O": 9}}, "guest's_Bader_charge_e": 1.57, "cell's_moment_μB": 2.0, "guest's_Hirshfeld_moment_μB": 1.87, "highest_filled_level": {"over_the_film's_valence_edge_eV": 1.78, "share_on_the_guest": 0.49}}, "cell 2": {"from_its_crystal_eV": -2.2, "charge_correction_in_that_eV": 0.19, "film's_bonds_changed": {"broken": {"W–O": 19}, "made": {"W–O": 13}}, "neighbours_Å": "O 1.96, O 1.97, O 2.00, O 2.04, O 2.04, O 2.05", "guest's_Bader_charge_e": 1.63, "cell's_moment_μB": 0, "highest_filled_level": {"over_the_film's_valence_edge_eV": 1.7, "share_on_the_guest": 0.59}}}}, "+4": {"mean_from_its_crystal_eV": {"r²SCAN": -2.72, "r²SCAN+rVV10": -2.44}, "mean_from_the_free_atom_eV": {"r²SCAN": -8.99, "r²SCAN+rVV10": -9.11, "PBEsol": -9.56, "HSE06": -9.36, "DD-PBE0": -9.47}, "r²SCAN_lowest_sites": {"cell 1": {"charge_correction_in_that_eV": 0.74, "film's_bonds_changed": {"broken": {"W–O": 13}, "made": {"W–O": 11}}, "neighbours_Å": "O 1.76, O 1.94, O 1.95, O 1.98, O 2.04", "guest's_Bader_charge_e": 1.93, "cell's_moment_μB": 2.0, "guest's_Hirshfeld_moment_μB": 1.32, "highest_filled_level": {"over_the_film's_valence_edge_eV": 0.86, "share_on_the_guest": 0.54}}, "cell 2": {"from_its_crystal_eV": -2.99, "charge_correction_in_that_eV": 0.53, "film's_bonds_changed": {"broken": {"W–O": 19}, "made": {"W–O": 13}}, "guest's_Bader_charge_e": 2.06, "cell's_moment_μB": 2.0, "guest's_Hirshfeld_moment_μB": 1.37, "highest_filled_level": {"over_the_film's_valence_edge_eV": 0.43, "share_on_the_guest": 0.58}, "lowest_empty_level": {"over_the_film's_valence_edge_eV": 1.15, "share_on_the_guest": 0.54}}}}}, "charges_with_no_value": {"−1": "In r²SCAN an electron lies in the film, away from the guest, in most or all of the cells.", "+1": "In r²SCAN an electron lies in the film, away from the guest, in most or all of the cells."}, "doubts": ["Some of these results are doubtful; see the notes after them."], "notes_on_the_results": {"doubts": ["At charge 0 in cell 1, in r²SCAN, r²SCAN+rVV10, PBEsol, HSE06 and DD-PBE0, an electron lies in the film, away from the guest.", "At charge 0 in cell 1, the program questions the state or energy in HSE06 (gap_may_close).", "At charge 0 in cell 1, the film ends 0.50 eV lower in r²SCAN once the guest is taken out again, and that gain isn't counted.", "At charge 0 in cell 2, the film ends 0.63 eV lower in r²SCAN once the guest is taken out again, and that gain isn't counted.", "At charge +2 in cell 1, the film ends 0.50 eV lower in r²SCAN once the guest is taken out again, and that gain isn't counted.", "At charge +3 in cell 1, the film ends 0.50 eV lower in r²SCAN once the guest is taken out again, and that gain isn't counted.", "At charge +4 in cell 1, the film ends 0.50 eV lower in r²SCAN once the guest is taken out again, and that gain isn't counted."]}, "run_times": ["the guest's starting places, by geometry alone, 2 runs: 9 to 10 s each on 4 vCPUs (Intel Xeon).", "relaxations with a learned potential, and not DFT, 24 runs (109 atoms): 4 to 22 s each on one shared H100.", "relaxations at each charge, in r²SCAN at the searches' cutoff, in our DFT code, 2 runs (109 atoms): 24,497 to 25,251 s each on 16 vCPUs (Intel Xeon).", "relaxations at each charge, in r²SCAN at the searches' cutoff, in our DFT code, 14 runs (109 atoms): 2,659 to 13,467 s each on 4 vCPUs (AMD EPYC, AMD EPYC 9755, Intel Xeon).", "relaxations of the film with the guest taken out, in r²SCAN at the searches' cutoff, in our DFT code, 12 runs (108 atoms): 251 to 1,941 s each on 4 vCPUs (AMD EPYC, AMD EPYC 9755).", "single points in r²SCAN, with the search for lower states, in our DFT code, 12 runs (108 atoms): 208 to 811 s each on 8 vCPUs (AMD EPYC 9755).", "single points in r²SCAN, then r²SCAN+rVV10, then PBEsol, with the search for lower states, in our DFT code, 12 runs (108 to 109 atoms): 149 to 939 s each on 8 vCPUs (AMD EPYC, AMD EPYC 9755).", "single points in HSE06, then DD-PBE0, with the search for lower states, in our DFT code, 2 runs (108 atoms): 16 to 29 s each on one H200.", "single points in HSE06, then DD-PBE0, with the search for lower states, in our DFT code, 10 runs (109 atoms): 44 to 141 s each on one H100.", "the free atom in r²SCAN, in our DFT code (1 atoms): 29 s on 8 vCPUs (AMD EPYC).", "the free atom in r²SCAN+rVV10, in our DFT code (1 atoms): 34 s on 8 vCPUs (AMD EPYC).", "the free atom in PBEsol, in our DFT code (1 atoms): 9 s on 8 vCPUs (AMD EPYC).", "the free atom in HSE06, in our DFT code (1 atoms): 70 s on 8 vCPUs (AMD EPYC).", "the free atom in DD-PBE0, in our DFT code (1 atoms): 130 s on 8 vCPUs (AMD EPYC).", "the guest's own crystal, relaxed in r²SCAN, in our DFT code (2 atoms): 16 s on 8 vCPUs (AMD EPYC).", "the guest's own crystal, relaxed in r²SCAN+rVV10, in our DFT code (2 atoms): 17 s on 8 vCPUs (AMD EPYC).", "the guest's own crystal, relaxed in PBEsol, in our DFT code (2 atoms): 9 s on 8 vCPUs (AMD EPYC)."]}